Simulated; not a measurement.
{"formula": "La2Pd4InSi3", "space_group": "P-4m2", "property": "orbital make-up of the electronic states", "method": {"name": "r²SCAN, with Löwdin's projections of the states", "program": "our DFT code", "known_error": "In our tests on 61 crystals, our DFT code and VASP agreed within 0.05 eV on a centre and 1 point on a share nine times in ten, but another choice of orbitals often changes a share by 10 to 60% of itself, and typically moves a centre by 0.1 eV, or by 0.3 for an early metal's d and 0.7 for a metal's p."}, "notes": ["Our DFT code projects the states on free atoms' orbitals, made orthogonal by Löwdin's method, and our own script averages over energy, so counts and shares are approximate.", "A shell's centre is the mean energy of the middle 80% of its filled states, over all its element's atoms, and its marks are the means around their 10% and 90% points. Its count includes its share of the bonds, so a formally empty shell has one too.", "Energies are from the Fermi level, and states are counted down to −12 eV, or −17 for La 5d, In 5s, In 5p and Si 3p. A shell may have gaps between its marks, so its centre is a mean and needn't be a level. Weight in a distant band can pull a mark far out, and the centre too.", "Densities of states are of both spins, and are converged to about 5%, except beside narrow peaks and in dips. Those at the Fermi level are averaged over about 0.1 eV, so beside a steep edge they take in its tail.", "The rest of the states lies in shells that aren't named, such as most elements' outer s, or in no orbital, as between the atoms. Most metals' empty p shells aren't projected on, so their neighbours' counts and shares take in part of that weight.", "The d shell of La is wide enough to take in part of the neighbours' states, so its weight in the filled states and at the Fermi level can be too high.", "The f shell of La is empty in the free atom, so its count is mixed in from other states, and its weight in the filled states and at the Fermi level depends much on the projection.", "These states are calculated without spin–orbit coupling, which would split In 5p."], "structure": {"cell": {"a": 4.325, "c": 10.356}, "sites": [["La", "2g", 0, 0.5, 0.2428], ["Pd", "1a", 0, 0, 0], ["Pd", "1b", 0.5, 0.5, 0], ["Pd", "2g", 0, 0.5, 0.6456], ["In", "1c", 0.5, 0.5, 0.5], ["Si", "1d", 0, 0, 0.5], ["Si", "2g", 0, 0.5, 0.8794]], "relaxed_in": "r²SCAN", "starting_structure": "a calculated one from the Alexandria database"}, "values": {"filled_shells": {"La 5d": {"electrons_per_atom": 2.1, "centre_eV": -2.51, "lower_mark_eV": -7.1, "upper_mark_eV": -0.3}, "La 4f": {"electrons_per_atom": 0.2, "centre_eV": -2.08, "lower_mark_eV": -5.1, "upper_mark_eV": -0.3}, "Pd 4d": {"electrons_per_atom": 9.2, "centre_eV": -3.72, "lower_mark_eV": -5.1, "upper_mark_eV": -2.1}, "In 5s": {"electrons_per_atom": 1.1, "centre_eV": -5.97, "lower_mark_eV": -8.9, "upper_mark_eV": -1.5}, "In 5p": {"electrons_per_atom": 2.0, "centre_eV": -3.16, "lower_mark_eV": -8.0, "upper_mark_eV": -0.4}, "Si 3p": {"electrons_per_atom": 2.8, "centre_eV": -3.09, "lower_mark_eV": -5.5, "upper_mark_eV": -0.5}}, "states_at_the_fermi_level_per_eV_per_atom": 0.54, "mean_states_per_eV_per_atom_in_ranges_from_the_fermi_level": {"−1.5 to 0 eV": 0.54, "−0.3 to 0 eV": 0.51, "0 to 0.3 eV": 0.55, "0 to 1.5 eV": 0.42}, "shares_at_the_fermi_level_percent": {"La 5d": 30, "Si 3p": 29, "Pd 4d": 21, "In 5p": 9, "La 4f": 3, "In 5s": 1, "the rest": 8}, "states_at_the_fermi_level_per_eV_per_atom_of_its_element": {"La 5d": 0.81, "La 4f": 0.079, "Pd 4d": 0.28, "In 5s": 0.042, "In 5p": 0.5, "Si 3p": 0.52}}, "ground_state": {"method": "r²SCAN", "program": "our DFT code", "energy_above_hull_meV_per_atom": 38, "magnetic_order": "none"}, "notes_on_the_results": {"notes": ["Within 1.5 eV of the Fermi level the density of states, per eV and atom and averaged over about 0.1 eV, is highest (0.80) at −0.75 eV. It stays above half of that from −1.13 to +0.62 eV. Within 1.5 eV of the Fermi level it is lowest (0.30) at +1.45 eV."]}, "run_times": {"this_property": ["Our DFT code, r²SCAN single point with density of states (10 atoms, 256 k-points, 1,575-point k-mesh for the density of states): 25 s on 16 vCPUs (AMD EPYC)."]}}